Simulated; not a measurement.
{"formula": "C16H8O3", "space_group": "P-1", "property": "effective masses", "method": {"name": "r²SCAN+rVV10 without spin–orbit coupling or phonons, as the bare bands' conductivity masses, averaged over each edge's carriers at 300 K", "program": "The DFT code and BoltzTraP2 26.3.1", "known_error": "We have no test on crystals of molecules or on bands as narrow as its electrons', whose masses depend strongly on the functional, and whose real carriers often hop as small polarons."}, "notes": ["A carrier's mass is the harmonic mean over directions.", "The distance to the next band is the least at one k-point, among the states within 0.1 eV of the edge.", "Values are capped at 50 mₑ. A heavier mass is only rough, and the interpolation's noise can make it far too light.", "Coordinates of k are in the reciprocal axes of the conventional cell.", "The remaining notes are on the crystal's structure and ground state.", "In a crystal of molecules, the gap in r²SCAN+rVV10 was typically 35 to 45% narrower than by G₀W₀ in our tests."], "values": {"electron_mass_mₑ": 4.1, "electron_masses_by_direction_mₑ": {"at 4° from [1−10]": 1.6, "at 12° from [11−1]": 17, "at 14° from [111]": 41}, "electron_density_of_states_mass_mₑ": 9.1, "effective_density_of_conduction_states_at_300_K_per_cm3": 6.9e+20, "conduction_bottom_at": "zone-boundary point k = (0, 0.5, 0.5)", "distance_to_the_next_conduction_band_eV": 0.0, "hole_mass_mₑ": 1.9, "hole_masses_by_direction_mₑ": {"at 18° from the normal to the bc plane": 0.81, "at 15° from b": 3.1, "normal to the ab plane": "over 50"}, "hole_density_of_states_mass_mₑ": 3.5, "effective_density_of_valence_states_at_300_K_per_cm3": 1.7e+20, "valence_top_at": "zone-boundary point k = (0, 0.5, 0)", "distance_to_the_next_valence_band_eV": 0.0}, "structure": {"cell": {"a": 6.926, "b": 7.253, "c": 11.313, "alpha": 87.85, "beta": 78.6, "gamma": 82.28}, "sites": [["C", "2i", 0.0176, 0.1385, 0.2141], ["C", "2i", 0.091, 0.5937, 0.2128], ["C", "2i", 0.1017, 0.3062, 0.7614], ["C", "2i", 0.1622, 0.7344, 0.6099], ["C", "2i", 0.1762, 0.779, 0.8089], ["C", "2i", 0.183, 0.2602, 0.6404], ["C", "2i", 0.2155, 0.2564, 0.8503], ["C", "2i", 0.254, 0.5035, 0.2037], ["C", "2i", 0.2539, 0.7708, 0.9131], ["C", "2i", 0.2863, 0.701, 0.702], ["C", "2i", 0.3755, 0.1718, 0.6095], ["C", "2i", 0.4065, 0.1636, 0.8179], ["C", "2i", 0.4441, 0.4039, 0.2008], ["C", "2i", 0.4447, 0.6791, 0.9065], ["C", "2i", 0.4757, 0.6087, 0.6934], ["C", "2i", 0.4883, 0.123, 0.6978], ["H", "2i", 0.0932, 0.2968, 0.5727], ["H", "2i", 0.1534, 0.2908, 0.9438], ["H", "2i", 0.1721, 0.8358, 0.9959], ["H", "2i", 0.3606, 0.9455, 0.3262], ["H", "2i", 0.4379, 0.1425, 0.5156], ["H", "2i", 0.4402, 0.4561, 0.389], ["H", "2i", 0.4944, 0.1211, 0.8858], ["H", "2i", 0.4882, 0.3312, 0.0145], ["O", "2i", 0.0182, 0.1661, 0.3361], ["O", "2i", 0.1608, 0.0604, 0.1492], ["O", "2i", 0.1941, 0.6906, 0.5062]], "relaxed_in": "r²SCAN+rVV10", "starting_structure": "a measured one from the Crystallography Open Database"}, "ground_state": {"method": "r²SCAN+rVV10", "program": "dft", "energy_above_hull_meV_per_atom": 292, "magnetic_order": "none"}, "notes_on_the_results": {"notes": ["Holes, whose edge lies at the zone-boundary point k = (0, 0.5, 0): 0.81 mₑ at 18° from the normal to the bc plane, 3.08 at 15° from b and 75 normal to the ab plane, with a harmonic mean of 1.90. Their density-of-states mass, with all bands and valleys, is 3.52 mₑ. At the edge's own wavevector, the next band lies 0.03 eV lower. Among the states within 0.1 eV of the edge, that vertical distance falls to zero.", "The remaining notes are on the crystal's structure and ground state.", "Its volume ends 7% smaller than in the measured structure from which it began. The calculation leaves out thermal and zero-point expansion."]}, "run_times": {"this_property": ["r²SCAN+rVV10 single point with band energies, 5 runs (54 atoms, 24 k-points): from 20 s (bands at 55 k-points) to 42 s (bands at 262 k-points) on 16 vCPUs, summing to 2.9 min.", "BoltzTraP2, band interpolation and Boltzmann transport (54 atoms, 4 bands, 565 irreducible k-points): 4 s on 4 vCPUs (Intel Xeon).", "Together these used 46 vCPU-minutes."]}}